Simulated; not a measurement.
{"material": "amorphous Al₃O₃N", "defect": "interstitial Cu", "method": "These results are calculated by density functional theory, in the hybrid HSE06 unless a key names another functional. The film is modelled by 6 periodic cells, with no surface, which were chosen from 12 for a low energy and a wide gap. First the learned potential PET-MAD-S 1.6 quenched them from the melt at about 60 K/ps, with springs to keep hot anions from pairing. r²SCAN then aged each by keeping whichever of over 100 local disturbances lowered it, and r²SCAN+rVV10 relaxed it to zero stress. Plain r²SCAN then relaxed its atoms once more. Each site is a random hollow of a cell. The film only relaxes about the defect, and isn't melted or annealed with it, so an impurity that was there during growth may be bonded otherwise. The search can move the defect by a bond or more, and to another place at each charge. Our plane-wave PAW DFT code relaxed each charge at fixed volume and spin, first in r²SCAN (500 eV) from distorted starts and from the neighbouring charges' structures, and then in HSE06 (450 eV) from the best of those, and at some sites also from the bond that two holes make in the cell with nothing added, at the k-point (¼, ¼, ¼), with Γ too for the band edges. Spin–orbit coupling and zero-point motion are left out. Charged cells have Kumagai and Oba's correction, and vertical levels that of Gake et al., both in our own code, with the film's dielectric constants from perturbation theory in r²SCAN, at Γ in one to three of its cells. A carrier that is trapped away from the defect gets a point charge of its own, even in a neutral cell. Where such a neutral has one pair and no spin, the defect's point charge is shifted by the dipole of the ions' moves. With a distant carrier the correction is rough, and can be off by more than the error stated below.", "known_error": "In our tests, mostly on vacancies, H and main-group guests in oxides and nitrides, a site's thermodynamic level in HSE06 moved by 0.05 eV in VASP at the same structures (root mean square), by 0.2 in a cell four times as large, and by 0.2 with 60% more starts, which moved a mean of six sites by 0.1. Most hardly moved, and a few by 1 eV or more. Those starts moved HSE06's vertical levels by 0.4 eV, and formation energies in both HSE06 and r²SCAN by 0.2, apart from two sites in Si₃N₄. Where we compared them, HSE06's gaps of such cells lay from about 1.5 eV under measured ones (SiO₂ and AlN) to about 1 over (Nb₂O₅), so whether a level near an edge is in a real film's gap isn't settled.", "check_against_measurements": "We found no measured level of an identified defect in an amorphous nitride. In HSE06, eleven vertical levels in amorphous oxides were 0.9 eV from measured absorption, photoemission and detrapping energies (root mean square), which misses our bar of 0.6, though an absorption also has the attraction that these leave out. The error in a change was 1.2 eV, against 2.1 for predicting none. HSE06's thermodynamic levels in two silicate glasses failed against redox potentials in melts: under 80% of pairs were in order, and changes were worse than predicting none. A melt compensates each charge and these cells don't, and the errors follow the defect's charge, by about 1 eV for each unit.", "definitions": "A level is the Fermi level at which two relaxed charges are equal in energy, whatever barrier lies between them. A vertical level keeps the atoms of its first charge, and has no attraction between electron and hole. Each method's edges are its own highest filled and lowest empty levels of the same cell with nothing added. They can be tail states, and they and the film's own traps can lie on the miscoordinated atoms that a fast quench leaves. U is the level at which a charge gains an electron less that at which it loses one. It is given only at sites where every carrier is on or beside the defect, and the spin on the Cu changes in both steps with no bond between anions made or broken, so its mean needn't be the difference of the mean levels. A carrier counts as spread if under about half of it lies in a sphere of 15 atoms' volume. So small a cell can't hold a shallow, hydrogen-like state. A state with no unpaired electron is spin-restricted. Some vertical levels' final states were also tried with two unpaired electrons, of parallel or opposed spins, and the lowest that is on or beside the defect counts. Each method has its own state of each charge, which is the lowest that it found before any correction, except that one with a spread carrier has to be 0.7 eV lower to count, and one with a carrier trapped elsewhere 0.5 eV. Charges that weren't tried can be lower, as the film itself can trap further carriers. A bond is any contact within 0.45 Å of the covalent radii's sum that no third atom bridges at over 80°. But two cations, or two anions, that have two N or O neighbours in common count as bonded only if they share a filled orbital near the gap. Formation energies have the Fermi level at the method's own valence edge, and exchange atoms with fcc Cu. They leave out what the glass itself gained, where undoing the defect shows a gain. If the Cu held all the change, its formal valence would be the charge. An atom's spin or share is that in its Voronoi cell. Where a state lists contacts between the film's cations, two that have an N or O neighbour in common appear only if they share a filled orbital near the gap. A real bond can be missing from that list.", "charges_tried": ["+3", "+2", "+1", "0", "−1"], "site": "4 of 6", "place_angstrom": [2.48, 1.14, 7.41], "the_host_cells_atoms_by_number_of_bonds_in_r2scan": {"Al": {"4": 29, "5": 16, "6": 3}, "N": {"4": 16}, "O": {"2": 1, "3": 42, "4": 5}}, "structure_before_relaxing_made_from_the_r2scan_host": {"lattice_angstrom": [[10.867, 0.032, 0.323], [0.03, 10.801, -0.168], [0.323, -0.176, 10.201]], "positions_angstrom": {"Al1": [8.42, 8.91, 3.01], "Al2": [0.63, 2.0, 0.18], "Al3": [10.52, 3.15, 3.04], "Al4": [3.74, 2.81, 6.39], "Al5": [0.48, 2.15, 5.44], "Al6": [8.41, 2.18, 0.56], "Al7": [3.02, 9.29, 7.43], "Al8": [0.79, 8.42, 1.9], "Al9": [9.64, 0.37, 3.91], "Al10": [4.62, 0.62, 4.37], "Al11": [5.89, 6.24, 8.7], "Al12": [7.12, 0.66, 9.19], "Al13": [9.98, 8.2, 4.77], "Al14": [3.56, 6.54, 3.0], "Al15": [8.2, 8.59, 8.22], "Al16": [5.69, 3.24, 8.76], "Al17": [5.46, 9.63, 2.67], "Al18": [10.38, 7.27, 10.14], "Al19": [1.35, 10.23, -0.14], "Al20": [2.68, 3.59, 2.05], "Al21": [4.5, 5.79, 6.05], "Al22": [10.77, 0.24, 8.13], "Al23": [1.92, 7.55, 5.52], "Al24": [1.2, 6.35, 7.61], "Al25": [5.73, 9.75, 7.4], "Al26": [9.29, 10.25, 0.43], "Al27": [5.04, 4.09, 3.75], "Al28": [6.62, 2.37, 5.86], "Al29": [2.7, 4.02, 9.02], "Al30": [7.94, 3.29, 3.18], "Al31": [1.66, 10.26, 5.07], "Al32": [8.18, 10.51, 6.19], "Al33": [10.55, 4.17, 10.3], "Al34": [7.48, 7.21, 5.86], "Al35": [1.64, 0.78, 2.92], "Al36": [6.42, 7.04, 2.78], "Al37": [2.02, 4.36, 4.89], "Al38": [6.06, 8.9, 0.35], "Al39": [4.64, 8.32, 5.11], "Al40": [8.88, 5.59, 8.17], "Al41": [1.63, 6.01, 0.58], "Al42": [3.98, 1.18, 9.07], "Al43": [7.18, 4.75, 0.64], "Al44": [5.55, 2.03, 1.54], "Al45": [8.78, 2.62, 7.37], "Al46": [3.51, 8.38, 0.39], "Al47": [9.34, 6.14, 2.41], "Al48": [10.34, 5.14, 5.7], "N49": [0.23, 3.69, 4.44], "N50": [5.63, 1.62, 9.89], "N51": [10.05, 7.76, 2.96], "N52": [3.91, 2.9, 8.22], "N53": [7.1, 3.12, 1.54], "N54": [10.97, 0.22, 9.98], "N55": [10.61, 5.93, 0.98], "N56": [6.92, 8.76, 1.93], "N57": [2.43, 7.35, 1.59], "N58": [1.17, 5.76, 5.88], "N59": [7.54, 6.77, 7.94], "N60": [4.01, 4.24, 5.27], "N61": [8.91, 9.77, 4.66], "N62": [9.94, 2.92, 1.15], "N63": [0.44, 0.64, 4.34], "N64": [1.34, 2.36, 2.03], "O65": [7.81, 0.49, 0.48], "O66": [2.09, 2.67, 5.9], "O67": [2.11, 5.72, 8.95], "O68": [8.9, 4.61, 9.66], "O69": [4.2, 10.71, 7.72], "O70": [7.63, 6.11, 1.67], "O71": [6.78, 3.27, 7.34], "O72": [4.57, 9.62, 1.08], "O73": [3.02, 9.17, 5.45], "O74": [9.3, 10.03, 7.61], "O75": [10.4, 6.51, 8.54], "O76": [9.11, 2.01, 3.49], "O77": [2.49, 4.97, 3.18], "O78": [5.52, 0.72, 2.81], "O79": [7.65, 7.43, 4.01], "O80": [5.82, 6.76, 5.47], "O81": [5.45, 9.88, 4.54], "O82": [2.95, 9.04, 9.32], "O83": [6.18, 4.7, 9.68], "O84": [9.08, 8.48, 9.84], "O85": [1.08, 3.29, 9.18], "O86": [6.74, 9.51, 9.01], "O87": [9.31, 4.34, 6.97], "O88": [0.32, 8.61, 0.16], "O89": [7.3, 8.9, 6.58], "O90": [1.45, 10.5, 6.86], "O91": [1.86, 7.89, 7.26], "O92": [5.19, 5.62, 2.85], "O93": [9.16, 4.6, 3.26], "O94": [9.42, 10.27, 2.18], "O95": [5.35, 7.35, 9.99], "O96": [3.42, 6.83, 4.88], "O97": [2.98, 11.21, 3.88], "O98": [8.21, 1.59, 5.94], "O99": [1.47, 10.12, 1.73], "O100": [6.74, 0.4, 7.42], "O101": [2.67, 4.52, 0.56], "O102": [4.75, 7.98, 3.2], "O103": [4.67, 8.42, 7.0], "O104": [4.6, 5.6, 7.75], "O105": [4.98, 1.72, 5.66], "O106": [6.62, 3.4, 4.35], "O107": [4.33, 3.03, 2.46], "O108": [2.53, 0.9, 10.01], "O109": [0.8, 8.6, 4.63], "O110": [8.37, 2.02, 8.99], "O111": [9.38, 6.77, 5.74], "O112": [10.42, 1.8, 7.26], "Cu113": [2.48, 1.14, 7.41]}}, "gap_in_hse06_ev": 4.61, "gap_in_r2scan_ev": 3.72, "levels": [{"charges": "+3/+2", "above_valence_edge_in_hse06_ev": -0.32, "below_conduction_edge_in_hse06_ev": 4.93, "above_valence_edge_in_r2scan_ev": -0.47, "notes_on_hse06": ["Here it lies below the valence edge, so charge +3 is at best metastable."]}, {"charges": "+2/+1", "above_valence_edge_in_hse06_ev": 1.06, "below_conduction_edge_in_hse06_ev": 3.54, "above_valence_edge_in_r2scan_ev": 0.34}, {"charges": "+1/0", "above_valence_edge_in_hse06_ev": 3.67, "below_conduction_edge_in_hse06_ev": 0.94, "above_valence_edge_in_r2scan_ev": 2.88}, {"charges": "0/−1", "above_valence_edge_in_hse06_ev": 3.22, "below_conduction_edge_in_hse06_ev": 1.39, "above_valence_edge_in_r2scan_ev": 2.49}, {"charges": "+1/−1", "above_valence_edge_in_hse06_ev": 3.44, "below_conduction_edge_in_hse06_ev": 1.16, "above_valence_edge_in_r2scan_ev": 2.69}], "vertical_levels": [{"from_charge": "+3", "to_charge": "+2", "above_valence_edge_in_hse06_ev": 1.06, "below_conduction_edge_in_hse06_ev": 3.55}, {"from_charge": "+2", "to_charge": "+1", "above_valence_edge_in_hse06_ev": 2.69, "below_conduction_edge_in_hse06_ev": 1.91}, {"from_charge": "+1", "to_charge": "+2", "above_valence_edge_in_hse06_ev": -0.4, "below_conduction_edge_in_hse06_ev": 5.01, "notes_on_hse06": ["Here it lies within the valence band."]}, {"from_charge": "0", "to_charge": "+1", "above_valence_edge_in_hse06_ev": 1.81, "below_conduction_edge_in_hse06_ev": 2.8}, {"from_charge": "0", "to_charge": "−1", "above_valence_edge_in_hse06_ev": 4.36, "below_conduction_edge_in_hse06_ev": 0.24}, {"from_charge": "−1", "to_charge": "0", "above_valence_edge_in_hse06_ev": 2.05, "below_conduction_edge_in_hse06_ev": 2.55}], "u_by_charge_in_hse06_ev": {"+2": 1.39, "+1": 2.6, "0": -0.45}, "gained_by_the_glass_itself_in_r2scan_ev": 0.02, "states_in_hse06": [{"charge": "+3", "unpaired_electrons": 0, "carriers": "on or beside the defect", "formation_energy_in_r2scan_ev": 0.23, "correction_included_in_hse06_ev": 2.28, "bonds_of_the_added_Cu": "O at 1.78, O at 1.79, N at 1.87, O at 2.06 Å", "other_minima": [{"uncorrected_energy_over_this_in_hse06_ev": -0.29, "unpaired_electrons": 2, "carriers": "some trapped elsewhere in the film"}, {"uncorrected_energy_over_this_in_hse06_ev": 0.17, "unpaired_electrons": 0}, {"uncorrected_energy_over_this_in_hse06_ev": 0.19, "unpaired_electrons": 0, "carriers": "some trapped elsewhere in the film"}], "unpaired_electrons_tried_in_either_method": [0, 2], "starts": {"HSE06": 4, "r²SCAN": 19}, "largest_force_ev_per_angstrom": 0.044, "relaxed_positions_of_atoms_that_moved_over_0.15_angstrom": {"Al4": [3.99, 2.79, 6.39], "Al5": [0.64, 2.07, 5.34], "Al12": [7.04, 0.53, 9.18], "Al16": [6.33, 3.05, 8.87], "Al22": [10.83, 0.09, 8.16], "Al29": [3.36, 4.57, 8.93], "Al37": [2.05, 4.62, 4.76], "Al45": [9.07, 2.62, 7.38], "N49": [0.4, 3.66, 4.51], "N52": [3.42, 2.87, 8.18], "O65": [7.89, 0.56, 0.3], "O66": [2.27, 2.17, 6.1], "O71": [6.0, 3.27, 7.2], "O85": [0.95, 3.19, 9.25], "O93": [9.28, 4.62, 3.41], "O98": [8.27, 1.72, 6.09], "O101": [2.83, 4.63, 0.5], "O104": [4.47, 5.55, 7.86], "O105": [5.06, 1.68, 5.51], "O110": [8.08, 2.32, 8.88], "O112": [10.7, 1.86, 7.37], "Cu113": [1.63, 2.57, 7.73]}}, {"charge": "+2", "unpaired_electrons": 1, "carriers": "on or beside the defect", "lowest_of_the_charges_tried_at_fermi_levels": "below 1.06 eV", "formation_energy_in_r2scan_ev": -0.24, "correction_included_in_hse06_ev": 1.23, "bonds_of_the_added_Cu": "O at 1.86, O at 1.97, O at 2.02, N at 2.28, O at 2.40 Å", "atoms_with_most_spin": [{"atom": "Cu113", "spin": 0.69}], "unpaired_electrons_tried_in_either_method": [1], "starts": {"HSE06": 1, "r²SCAN": 16}, "largest_force_ev_per_angstrom": 0.016, "relaxed_positions_of_atoms_that_moved_over_0.15_angstrom": {"Al7": [3.11, 9.18, 7.48], "Al22": [10.6, 0.22, 8.16], "Al37": [2.01, 4.64, 4.74], "Al42": [4.14, 1.1, 9.15], "N49": [0.41, 3.67, 4.46], "O66": [2.13, 2.23, 6.17], "O93": [9.27, 4.64, 3.42], "O108": [2.47, 0.91, 9.76], "Cu113": [2.07, 1.47, 7.86]}}, {"charge": "+1", "unpaired_electrons": 0, "carriers": "on or beside the defect", "lowest_of_the_charges_tried_at_fermi_levels": "above 1.06 eV and below 3.44 eV", "formation_energy_in_r2scan_ev": 0.1, "correction_included_in_hse06_ev": 0.41, "bonds_of_the_added_Cu": "O at 1.79, O at 1.87, O at 2.36, Al at 2.72 Å", "other_minima": [{"uncorrected_energy_over_this_in_hse06_ev": 0.21, "unpaired_electrons": 0}], "unpaired_electrons_tried_in_either_method": [0, 2], "starts": {"HSE06": 2, "r²SCAN": 14}, "largest_force_ev_per_angstrom": 0.01, "relaxed_positions_of_atoms_that_moved_over_0.15_angstrom": {"Al16": [5.87, 3.1, 8.76], "Al29": [3.33, 4.5, 8.89], "N52": [4.06, 2.92, 8.21], "O66": [2.11, 2.51, 5.97], "O85": [1.06, 3.39, 9.33], "O101": [2.84, 4.63, 0.5], "Cu113": [1.42, 3.06, 7.61]}}, {"charge": "0", "unpaired_electrons": 1, "carriers": "on or beside the defect", "formation_energy_in_r2scan_ev": 2.98, "bonds_of_the_added_Cu": "O at 1.92, O at 2.33, Al at 2.53, Al at 2.56, Al at 2.76 Å", "atoms_with_most_spin": [{"atom": "Cu113", "spin": 0.34}, {"atom": "N58", "spin": 0.12, "from_the_added_atom_angstrom": 3.0, "bonds": "Al at 1.86, Al at 1.88, Al at 1.89, Al at 1.93 Å"}], "other_minima": [{"uncorrected_energy_over_this_in_hse06_ev": 0.06, "unpaired_electrons": 1}], "unpaired_electrons_tried_in_either_method": [1], "starts": {"HSE06": 2, "r²SCAN": 19}, "largest_force_ev_per_angstrom": 0.038, "relaxed_positions_of_atoms_that_moved_over_0.15_angstrom": {"Al8": [0.74, 8.46, 2.13], "Al10": [4.73, 0.78, 4.25], "Al23": [1.84, 7.68, 5.38], "Al29": [3.06, 4.4, 8.85], "Al31": [1.97, 10.86, 5.28], "Al37": [1.97, 4.66, 4.75], "Al39": [4.43, 8.56, 4.99], "Al48": [10.24, 5.14, 5.56], "N49": [0.38, 3.67, 4.47], "N51": [9.82, 7.76, 2.89], "N58": [1.0, 5.97, 5.66], "N60": [3.78, 4.23, 5.27], "O66": [2.19, 1.84, 6.02], "O67": [2.08, 5.94, 9.02], "O73": [2.87, 9.33, 5.38], "O77": [2.47, 5.08, 3.06], "O79": [7.37, 7.58, 4.12], "O80": [6.03, 6.04, 5.66], "O85": [1.18, 3.36, 9.32], "O88": [0.21, 8.71, 0.3], "O90": [1.41, 10.43, 7.0], "O93": [9.25, 4.64, 3.42], "O97": [3.1, 11.36, 3.77], "O101": [2.81, 4.64, 0.49], "O103": [4.68, 8.39, 6.79], "O104": [4.4, 5.55, 7.88], "O109": [0.83, 8.36, 4.11], "Cu113": [1.12, 3.54, 7.41]}}, {"charge": "−1", "unpaired_electrons": 0, "carriers": "on or beside the defect", "lowest_of_the_charges_tried_at_fermi_levels": "above 3.44 eV", "formation_energy_in_r2scan_ev": 5.47, "correction_included_in_hse06_ev": -0.05, "bonds_of_the_added_Cu": "O at 1.96, Al at 2.43, Al at 2.48, Al at 2.57, Al at 2.71, Al at 2.86 Å", "other_minima": [{"uncorrected_energy_over_this_in_hse06_ev": 0.16, "unpaired_electrons": 0}], "unpaired_electrons_tried_in_either_method": [0], "starts": {"HSE06": 2, "r²SCAN": 16}, "largest_force_ev_per_angstrom": 0.016, "relaxed_positions_of_atoms_that_moved_over_0.15_angstrom": {"Al3": [10.67, 3.04, 3.07], "Al8": [0.74, 8.48, 2.14], "Al10": [4.73, 0.78, 4.26], "Al20": [2.77, 3.67, 1.95], "Al23": [1.81, 7.7, 5.32], "Al24": [1.22, 6.15, 7.39], "Al29": [3.08, 4.48, 8.77], "Al31": [1.96, 10.83, 5.28], "Al37": [1.93, 4.69, 4.8], "Al39": [4.44, 8.55, 4.99], "Al48": [10.15, 5.14, 5.4], "N49": [0.39, 3.65, 4.45], "N51": [9.84, 7.75, 2.94], "N58": [0.86, 6.09, 5.45], "N60": [3.79, 4.24, 5.23], "O66": [2.22, 1.77, 6.04], "O67": [2.08, 6.01, 9.05], "O73": [2.89, 9.33, 5.41], "O79": [7.34, 7.61, 4.11], "O80": [6.01, 6.07, 5.66], "O88": [0.19, 8.72, 0.3], "O90": [1.36, 10.36, 7.0], "O91": [1.95, 7.74, 7.09], "O93": [9.2, 4.73, 3.56], "O97": [3.1, 11.32, 3.76], "O101": [2.78, 4.62, 0.46], "O103": [4.69, 8.37, 6.79], "O104": [4.43, 5.57, 7.88], "O109": [0.85, 8.52, 4.09], "O111": [9.18, 6.78, 5.71], "Cu113": [1.26, 3.67, 7.38]}}]}